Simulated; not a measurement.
{"formula": "SrSn", "space_group": "Pnma", "property": "electric field gradients and quadrupole couplings", "method": {"name": "r²SCAN", "program": "dft", "known_error": "In our tests on 74 crystals, 83 quadrupole couplings of various elements lay typically 10% from the measured ones, and within 25% four times in five, though small ones can be far off."}, "notes": ["The gradients are for atoms at rest. Vzz is the tensor's principal value of largest size. A coupling is the size of eQVzz/h, for the isotope's tabulated quadrupole moment Q (Stone, IAEA, INDC(NDS)-0833, 2021).", "Spin–orbit coupling is left out, which can move the gradients at and beside Sn. In our tests it moved some heavy elements' by next to nothing, and Bi's in Bi₂Se₃ by over half."], "caution": "Some of these results are doubtful; see the notes after them.", "structure": {"cell": {"a": 9.468, "b": 4.522, "c": 6.506}, "sites": [["Sr", "4c", 0.1813, 0.25, 0.1185], ["Sn", "4c", 0.0427, 0.25, 0.6297]], "relaxed_in": "r²SCAN", "starting_structure": "a guess, made by putting other elements into another crystal's structure, and relaxing or resizing it with learned potentials"}, "values": {"sites": {"Sr": {"Vzz_1e21_V_per_m2": 3.05, "asymmetry": 0.3, "Vzz_axis": "at 25° to its shortest bond (to Sn)", "isotope": "87Sr", "quadrupole_coupling_size_MHz": 22.5, "highest_NQR_line_MHz": 3.72}, "Sn": {"Vzz_1e21_V_per_m2": -19.0, "asymmetry": 0.49}}}, "ground_state": {"method": "r²SCAN", "program": "dft", "energy_above_hull_meV_per_atom": 16, "magnetic_order": "none"}, "notes_on_the_results": {"notes": ["At Sn, a coarser mesh of k-points may change the gradient by up to a quarter, or by 0.04 × 10²¹ V/m² where it is small.", "The remaining notes are on the crystal's structure and ground state.", "The crystal lies 16 meV per atom above another structure of this formula, a measured one (COD 1541229) in space group Cmcm."]}, "run_times": {"this_property": ["r²SCAN single point with electric field gradients, 2 runs (8 atoms): 13 s (700 k-points) and 21 s (1,404 k-points) on 16 vCPUs (AMD EPYC)."]}}